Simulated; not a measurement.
{"title": "F₂ breaking its F–F bond, on bare amorphous Al₂O₃", "sort": "an etchant's dissociation", "process": "chemical etching, by neutral molecules or atoms in a vacuum, with no ions, light or solvent", "equation": "the surface + F₂(g) → F (on 1 Al) + F (on 2 Al), with the surface's Al63–O77 formed, and O67–Al75 parted", "notation": "A star marks an atom that is bound to the rest of the solid, a dot a dangling bond, and (g) one molecule or atom in the gas.", "surface": "bare amorphous Al₂O₃.", "molecules": ["F₂, fluorine"], "series": [{"series": "A molecule breaks one of its bonds on a bare surface (the surface: bare amorphous Al₂O₃)", "what_changes": "the etchant", "here": "F₂"}, {"series": "A molecule breaks one of its bonds on a bare surface (the etchant: F₂)", "what_changes": "the surface and its site", "here": "bare amorphous Al₂O₃"}], "method": {"slab": "The slab was cut from a glass that the learned potential PET-MAD-S 1.6 quenched from the melt, and that r²SCAN+rVV10 relaxed to zero stress. Its lower part is held, and carries three split water molecules. That potential placed the water, and annealed the slab, and r²SCAN+rVV10 then chose among several forms. For this record DFT relaxed all but the 52 held atoms of the slab's 99 (Al₃₆H₆O₅₇), in a periodic cell of 10.36 by 10.70 Å at 90° (1.11 nm²) that is 25 Å high. The cell's sides and the held atoms' places were set beforehand, with our DFT code, another plane-wave PAW code.", "dft": "Plane-wave PAW DFT in VASP 6.6.1, with a cutoff of 500 eV, the Γ point alone, Gaussian smearing of 0.01 eV and a dipole correction. Each gas is one molecule in a box, at the same cutoff. The PAW datasets are VASP's Al, F_GW_new, H_GW and O_GW_new, whose projectors are applied in real space on slabs. Structures were converged on r²SCAN+rVV10's own forces, to 0.03 eV/Å unless a doubt says otherwise, by our optimiser, in which a learned potential only chooses the next point. Each energy is then a single point from a fresh start, with its total moment held at a whole number. Where a closed shell on a slab had orbitals that polarise easily, or a narrow gap, a start with opposed moments was tried too, and a triplet if that won, if the gap was narrow or, in r²SCAN+rVV10, if one atom had filled and empty levels close together. A molecule with a small gap was tried at other total moments. Other methods began from r²SCAN+rVV10's moments, and on a slab kept an open shell's total. The lowest state is given, and that search can miss a lower one. The values in HSE06-D3(BJ), rev-vdW-DF2 and RPBE are such single points on r²SCAN+rVV10's structures, and not those methods' own minima or saddles. RPBE has no dispersion term, so can put a state that dispersion binds, as it does a large adsorbed molecule, far too high. Short launches in RPBE start each run, seed its spins, and print the charges of r²SCAN+rVV10's orbitals, which they then hold still. Their energies and forces, of which VASP can warn, aren't used. HSE06's exact exchange is on VASP's coarser grid (PRECFOCK = Fast), which by an estimate puts about 1% of such cases off by 0.02 to 0.05 eV, or over 10% of a small value.", "search": "Paths were searched with the potential PET-MAD (PET-MAD-S 1.6, learned from r²SCAN without spin), with D3(BJ) added. From 16 choices of reacting atoms it relaxed 80 poses with the bonds half made, tried to climb from 16 of them to saddles, and drove the bonds from 10 other starts, and found 10 paths, repeats included. One of the lowest paths was then tried in DFT. A lower path, or another reaction altogether, may exist. Any barrier between the gas and the path's start wasn't searched for in DFT. Beside those counts, a second search from 40 new starts, with another learned potential, offered DFT no further path. The lowest product was also sought by a second search, from new starts.", "zero_point_terms": "They are harmonic, from the vibrations of 8 atoms at and around the reacting bonds, with all the others held. DFT's are from central differences of 0.03 Å, which soften the turning of an X–H, so that a free H₂'s or HF's reads up to about 200i cm⁻¹. "}, "known_errors": ["This sort of step hasn't been checked against measurements. Where 17 saddles from the same search were set against experiments, mostly for small molecules on silicon and metals, r²SCAN+rVV10's energy from the gas was off by 0.38 eV on average (70% of their mean size), and too low in 16. These checks, and any counts of repeated searches, are from calculations in our DFT code, another code. The quickest 26 of 28 steps that were searched afresh in both codes had the same sort of outcome, though in one a search found only a part of the path. Their r²SCAN+rVV10 barriers and other energies differed by a mean 0.018 eV (under 2%), and by at most 0.05 eV but for two reaction energies (0.13 and 0.28 eV), whose searches probably found different products. The other 2 weren't compared.", "In a random 44 steps with a whole barrier, a harder search from another seed moved that by a mean 0.04 eV (3%), and lowered no highest saddle by over 0.05 eV, but in two it found only a barrier 0.3 or 0.5 eV (5 or 48%) higher. Of eight with a partial or stray path, it lowered one by 1.05 eV (75% of those barriers' mean). Of 11 with no barrier, it gave a saddle in one. ", "Energies are electronic ones, extrapolated to no smearing, with no zero-point, thermal or entropy terms and no spin–orbit coupling. They hold for this slab and coverage, and the slab's size wasn't varied for this case."], "doubts": ["This is one patch of 1.1 nm² of one glass, whose sites differ from each other and from other patches'.", "Some of these results are doubtful; see the notes after them."], "reacting_bonds": {"mechanism_searched": "One F–F bond parts. The halves were drawn towards open atoms of the surface, but are free to end anywhere, or to part further.", "site_and_mechanism": "with F drawn to Al and F to O", "bonds_to_break": ["F100–F101"], "pairs_that_the_search_drew_together": ["Al75–F100", "O77–F101"]}, "outcome": "No barrier was found along this path. DFT followed it downhill to the reacted state. It starts 0.11 eV below the reactants apart, with the gas's nearest atom 3.1 Å from one of the surface's. The gas can also stay whole, as the adsorbed complex, and the barrier from that is unknown. The lowest product found is another form of F (on 1 Al) + F (on 2 Al), which leaves two unpaired electrons on the surface's anions.", "values": [{"quantity": "barrier from the path's start to its end", "definition": "No saddle was found, in r²SCAN+rVV10. The other methods didn't test that.", "eV": {"r²SCAN+rVV10": 0.0}}, {"quantity": "adsorption energy", "definition": "The energy of the adsorbed complex less that of the reactants apart. It's negative where the gas binds, before it reacts. Only places near the reacting sites were searched.", "eV": {"r²SCAN+rVV10": -0.23, "HSE06-D3(BJ)": -0.04, "rev-vdW-DF2": -0.25, "RPBE": -0.05}, "agreement": "The slab's 3 methods with dispersion agree on the sign, and span 0.21 eV, or 91% of r²SCAN+rVV10's value. RPBE, without dispersion, has the same sign as r²SCAN+rVV10.", "zero_point_term_to_add_eV": {"r²SCAN+rVV10": 0.01}}, {"quantity": "reaction energy", "definition": "The energy of the path's end less that of the reactants apart. It's negative where the step releases energy. The product is the minimum in which this path ends, and may not be the lowest.", "eV": {"r²SCAN+rVV10": -4.37, "HSE06-D3(BJ)": -3.22, "rev-vdW-DF2": -4.37, "RPBE": -3.8}, "agreement": "The slab's 3 methods with dispersion agree on the sign, and span 1.15 eV, or 26% of r²SCAN+rVV10's value. RPBE, without dispersion, has the same sign as r²SCAN+rVV10.", "zero_point_term_to_add_eV": {"r²SCAN+rVV10": -0.01}}, {"quantity": "reaction energy to the lowest product found", "definition": "The energy of the same bond's splitting, to the lowest product of a separate search over sites and conformers, which a learned potential proposed and DFT relaxed. No path to that product was calculated. This case's series take this value. Its route or site: with F drawn to Al and F to O. In it Al75 is bonded to F101, O77, O90, O79 and F100; O77 is bonded to Al84, Al75 and Al63; F100 is bonded to Al62 and Al75; F101 is bonded to Al75. The lowest product also has Al63–O77 formed, and O53–Al62 and O67–Al75 parted, which its energy includes.", "eV": {"r²SCAN+rVV10": -4.72, "HSE06-D3(BJ)": -3.96, "rev-vdW-DF2": -4.48, "RPBE": -4.07}, "agreement": "The slab's 3 methods with dispersion agree on the sign, and span 0.76 eV, or 16% of r²SCAN+rVV10's value. RPBE, without dispersion, has the same sign as r²SCAN+rVV10."}], "notes": ["HSE06-D3(BJ)'s values, and any that build on them, are less sure for the path's end, where r²SCAN+rVV10's gap is under 0.3 eV, since exact exchange on so few k-points can open a false gap."], "states": {"about": "All of these are r²SCAN+rVV10's, unless a key names another method. An atom's number is its place in the cell, and a bonded neighbour is any atom within about 1.3 times the sum of the covalent radii, which at a saddle can be a mere contact. Energies count from the surface before the step, with any arriving gas far away. An atom's moment is that within its Voronoi cell. A slab's gap and edges are those of the whole thin slab at its k-points, surface states and underside included, so they aren't the material's own. Where a molecule has no bound empty level, its LUMO is a state of its box. The dipole is the whole cell's, and is positive where its positive end is on top. Bader's charges are from VASP's smooth valence density, in basins that critic2 found, and in tests lay up to 0.23 e from those of our DFT code (about 6% of Si's, and 10% of H's). ", "in_order": [{"state": "the surface before the step", "is": "a minimum", "bonded_neighbours_Å": {"Al75": "O77 1.69, O90 1.70, O79 1.79, O67 1.87", "O77": "Al84 1.68, Al75 1.69"}, "bader_charges_e": {"Al75": 2.46, "O77": -1.62}, "gap_eV": {"r²SCAN+rVV10": 4.3, "HSE06-D3(BJ)": 5.36}, "band_edges_from_the_vacuum_eV": {"r²SCAN+rVV10": {"highest_filled": -7.2, "lowest_empty": -2.9}, "HSE06-D3(BJ)": {"highest_filled": -8.05, "lowest_empty": -2.69}}, "dipole_e_Å": -0.66}, {"state": "the arriving gas", "is": "a molecule of F₂", "lengths_Å": {"F100–F101": 1.4}, "bonded_neighbours_Å": {"F100": "F101 1.40", "F101": "F100 1.40"}, "bader_charges_e": {"F100": 0.0, "F101": 0.0}, "homo_lumo_gap_eV": {"r²SCAN+rVV10": 4.66, "HSE06-D3(BJ)": 7.13}}, {"state": "the adsorbed complex", "is": "a minimum off the path, the lowest that was found with the gas whole, which may lie at another site", "energy_eV": -0.23, "lengths_Å": {"F100–F101": 1.45, "F101–O69": 2.22, "F101–Al80": 3.03}, "bonded_neighbours_Å": {"O69": "Al80 1.69, Al68 1.70", "Al80": "O69 1.69, O61 1.74, O46 1.79, O76 1.81", "F100": "F101 1.45", "F101": "F100 1.45"}, "bader_charges_e": {"O69": -1.53, "Al80": 2.47, "F100": -0.07, "F101": -0.05, "sum over the atoms from the gas": -0.12}, "gap_eV": {"r²SCAN+rVV10": 2.27, "HSE06-D3(BJ)": 3.87}, "dipole_e_Å": -0.83}, {"state": "the path's start", "is": "no minimum, but the point from which DFT's free relaxation began, as the potential's search placed it", "energy_eV": -0.11, "lengths_Å": {"F100–F101": 1.4, "Al75–F100": 3.09, "O77–F101": 3.32}}, {"state": "the path's end", "is": "a minimum", "energy_eV": -4.37, "lengths_Å": {"F100–F101": 2.9, "Al75–F100": 1.65, "O77–F101": 2.32}, "bonded_neighbours_Å": {"Al75": "F100 1.65, F101 1.89, O77 1.82, O90 1.85, O79 1.92", "O77": "Al84 1.76, Al75 1.82, Al63 1.83", "F100": "Al75 1.65", "F101": "Al75 1.89, Al84 1.93"}, "bader_charges_e": {"Al75": 2.52, "O77": -1.59, "F100": -0.84, "F101": -0.89, "sum over the atoms from the gas": -1.74}, "moments_muB": {"cell": 2.0, "O90": 0.51, "O71": 0.33, "O69": 0.29, "O79": 0.2}, "gap_eV": {"r²SCAN+rVV10": 0.0, "HSE06-D3(BJ)": 0.35}, "dipole_e_Å": -0.99, "other_bonds_since_the_reactants": "Al63–O77, Al75–F101 and Al84–F101 formed, and O67–Al75 parted"}]}, "structures": {"about": "Positions in Å of the reacting groups and the atoms that hold them, with the vacuum along +z. The minima and saddles are r²SCAN+rVV10's. The slab is periodic in its plane, so two bonded atoms may be printed a cell apart.", "the path's start": "Al63 10.93 1.34 13.57; O67 7.58 2.77 13.43; Al75 8.76 2.62 14.87; O77 8.86 0.93 15.05; O79 10.39 2.90 14.17; Al84 7.90 -0.09 14.09; O90 8.69 4.22 15.41; F100 9.22 2.13 17.89; F101 9.13 0.81 18.35", "the path's end": "Al63 10.84 1.18 13.68; O67 7.57 3.05 13.21; Al75 9.12 2.35 15.59; O77 9.46 0.74 14.80; O79 10.46 2.85 14.32; Al84 7.90 0.10 14.32; O90 8.54 4.08 15.27; F100 9.57 2.33 17.18; F101 7.39 1.60 15.41"}, "notes_on_the_results": {"doubts": ["A lower electronic state turned up at the path's end, and was relaxed there. The path itself was followed in a higher one.", "The total spin changes between the path's start and the path's end. The crossing between the spin states wasn't calculated, and may lie higher or slow the step.", "In the path's end the slab has no gap over its k-points, as where a carrier spreads through it, so its total moment is only the one that was imposed. "]}, "run_times": ["search for the step's paths with the learned potential PET-MAD and D3(BJ) (101 atoms): 1,925 s on 16 vCPUs (AMD EPYC).", "starts for a second search with the learned potential PET-MAD and D3(BJ) (101 atoms): 483 s on 8 vCPUs (AMD EPYC).", "searches for saddles and their ends with a learned potential, and not DFT (101 atoms): 226 s on one shared H100.", "r²SCAN+rVV10 relaxation in VASP, with the learned potential PET-MAD choosing the steps, 12 runs (99 to 101 atoms): 208 to 4,914 s each on 32 vCPUs (AMD EPYC, Intel Xeon).", "r²SCAN+rVV10 single point in VASP, after a rough start in RPBE, 16 runs (99 to 101 atoms): 148 to 10,980 s each on 32 vCPUs (AMD EPYC, Intel Xeon).", "r²SCAN+rVV10 relaxation of a molecule in VASP, with the learned potential PET-MAD choosing the steps (2 atoms): 123 s on 8 vCPUs (AMD EPYC).", "r²SCAN+rVV10 single point of a molecule in VASP, after a rough start in RPBE (2 atoms): 95 s on 8 vCPUs (AMD EPYC).", "r²SCAN+rVV10 search for saddles and their ends in VASP, with the learned potential PET-MAD choosing the steps, 2 runs (101 atoms): 16,190 to 22,776 s each on 32 vCPUs (AMD EPYC, Intel Xeon).", "search for the lowest product with the learned potential PET-MAD and D3(BJ) (101 atoms): 314 s on 16 vCPUs (Intel Xeon).", "first guesses at the step's saddles with the learned potential PET-MAD and D3(BJ) (101 atoms): 296 s on 16 vCPUs (Intel Xeon).", "relaxations with a learned potential, and not DFT (101 atoms): 52 s on one shared H100.", "checks of the proposed structures with the learned potential PET-MAD and D3(BJ) (101 atoms): 27 s on 8 vCPUs (Intel Xeon).", "rev-vdW-DF2 single point in VASP, after a rough start in RPBE, 4 runs (99 to 101 atoms): 107 to 817 s each on 16 vCPUs (AMD EPYC, Intel Xeon).", "RPBE single point in VASP, after a rough start in RPBE, 4 runs (99 to 101 atoms): 174 to 1,024 s each on 16 vCPUs (AMD EPYC, Intel Xeon).", "HSE06-D3(BJ) single point in VASP, after a rough start in RPBE, 4 runs (99 to 101 atoms): 213 to 2,843 s each on 32 vCPUs (AMD EPYC, Intel Xeon).", "rev-vdW-DF2 single point of a molecule in VASP, after a rough start in RPBE (2 atoms): 82 s on 8 vCPUs (AMD EPYC).", "RPBE single point of a molecule in VASP, after a rough start in RPBE (2 atoms): 48 s on 8 vCPUs (AMD EPYC).", "HSE06-D3(BJ) single point of a molecule in VASP, after a rough start in RPBE (2 atoms): 30 s on 8 vCPUs (AMD EPYC).", "r²SCAN+rVV10 force constants by finite differences in VASP, 3 runs (99 to 101 atoms): 1,736 to 8,655 s each on 32 vCPUs (Intel Xeon).", "r²SCAN+rVV10 force constants by finite differences in VASP (2 atoms): 323 s on 8 vCPUs (AMD EPYC)."]}